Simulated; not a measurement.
{"formula": "Na3MnAs2", "space_group": "Ibam", "property": "magnetic ground state among collinear orders", "method": {"name": "r²SCAN", "program": "dft", "known_error": "On metals of V to Ni other than oxides and halides in our tests, it told rightly whether a magnet has a net moment or is an antiferromagnet in 82 of 96, made strong magnets' net moments 14% too large on average, and gave moments to 13 of 22 that have no magnetic order. Its competing phases and elements may have used any of our builds. Put on one zero, their energies agreed within 0.13 meV per atom in nine of ten, but about one magnetic run in fifty ended in another state."}, "notes": ["The moments are spins alone, and a site's is that within a sphere whose radius is about 0.4 of its atom's shortest bond.", "The polarisation is averaged over about 0.1 eV.", "r²SCAN can give a metal moments that are too large, or that the real one lacks, and can choose the wrong order."], "caution": "Some of these results are doubtful; see the notes after them.", "values": {"magnetic_order": "ferromagnetic", "kind_of_order_is_decided_in_this_method": true, "net_moment_μB_per_formula_unit": 4.0, "magnetisation_T": 0.33, "site_moments_μB": {"Mn": 3.85, "As": -0.1}, "spin_polarisation_at_fermi_level_percent": 100, "whole_band_gap_of_the_insulating_spin_eV": 1.3, "list_of_orders": [{"order": "parallel spins", "energy_meV_per_magnetic_atom": 0}, {"order": "spins opposed in none of the Mn–Mn pairs at 3.08 Å, none at 6.77 Å and half at 7.66 Å", "energy_meV_per_magnetic_atom": 35}, {"order": "spins opposed in half of the Mn–Mn pairs at 3.08 Å, all at 6.77 Å and half at 7.66 Å", "energy_meV_per_magnetic_atom": 58}, {"order": "spins opposed in none of the Mn–Mn pairs at 3.08 Å, none at 6.77 Å and all at 7.66 Å", "energy_meV_per_magnetic_atom": 80}, {"order": "spins opposed in all of the Mn–Mn pairs at 3.08 Å, all at 6.77 Å and half at 7.66 Å", "energy_meV_per_magnetic_atom": 96}]}, "structure": {"cell": {"a": 6.769, "b": 13.741, "c": 6.166}, "sites": [["Na", "4a", 0, 0, 0.25], ["Na", "8j", 0.2053, 0.3155, 0], ["Mn", "4b", 0.5, 0, 0.25], ["As", "8j", 0.2018, 0.6057, 0]], "relaxed_in": "r²SCAN", "starting_structure": "a calculated one from the Alexandria database"}, "ground_state": {"method": "r²SCAN", "program": "dft", "energy_above_hull_meV_per_atom": 68}, "notes_on_the_results": {"notes": ["By their coarse meshes of k-points, the list's energies can be several meV off.", "This is the lowest state found from nine collinear starts. The list's distances and energies, per Mn, are from rougher runs with fewer k-points, on the structure relaxed from parallel spins. With the two compared states relaxed and with the full k-points, the best other state of short period (spins opposed in none of the pairs at 3.08 Å, none at 6.77 Å and all at 7.66 Å) lies 72 meV per Mn higher. An order that turns over less often, as with two layers up and two down, or unevenly, as with one spin in four, lies closer to parallel spins, at +37 meV per Mn with the full k-points, but isn't counted as the best other state. At least one more order whose period is longer than the shortest in its direction lies closer too, and isn't counted either. The list leaves out further states, from +81 up.", "It is a half-metal, with its gap in the minority spin."]}}